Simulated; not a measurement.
{"material": "amorphous B₅₂H₂₃N₁₅Si₁₀ at 2.345 g/cm³", "nominal_atomic_percent": {"B": 52.0, "H": 23.0, "N": 15.0, "Si": 10.0}, "how_its_cells_were_made": "Learned potentials (NEPs) cooled 6 melts of about 120 atoms (starting temperature 3000 to 3300 K) at 6.6 to 7.3 K/ps, at the stated density. Of several coolings of each, the amorphous one of lowest energy was annealed by the learned potential PET-MAD. The amorphous ones were 6 from NEP89. VASP, in r²SCAN+rVV10 without spin, then relaxed each glass's atoms at 0 K. Springs hindered gas molecules from forming while it was hot. The density is an input. So fast a quench leaves far more dangling bonds than a real film has, and the composition may really crystallise or unmix.", "cell": "Number 5 of 6. One cell's values scatter about the glass's.", "atoms_in_the_cell": {"B": 64, "H": 28, "N": 18, "Si": 12}, "structure": {"method": "A learned potential's quench, last relaxed in r²SCAN+rVV10 by our DFT code.", "cubic_cell_side_angstrom": 9.751, "positions_angstrom": {"B": [[0.74, 2.62, 9.47], [5.39, 4.82, 7.43], [8.29, 2.97, 8.08], [2.68, 5.05, 6.63], [1.21, 8.15, 8.04], [1.32, 4.38, 7.39], [2.79, 8.32, 7.27], [5.02, 0.1, 1.94], [6.99, 5.18, 6.76], [1.27, 8.59, 5.12], [5.37, 5.82, 1.6], [3.96, 5.68, 7.55], [0.01, 9.11, 2.87], [6.67, 5.8, 0.46], [3.15, 0.16, 4.79], [7.13, 2.44, 9.28], [7.28, 3.25, 1.03], [6.15, 3.75, 6.23], [4.04, 0.03, 0.52], [2.57, 1.87, 8.62], [1.75, 5.06, 4.18], [8.06, 4.95, 1.14], [6.74, 5.37, 8.42], [0.98, 5.79, 6.42], [6.93, 5.77, 2.23], [9.2, 1.43, 1.72], [0.11, 7.02, 7.25], [6.74, 7.32, 3.96], [7.86, 3.71, 6.56], [5.12, 3.03, 7.35], [4.4, 3.75, 8.73], [7.48, 4.25, 9.43], [0.56, 5.64, 0.17], [5.13, 0.48, 8.9], [2.9, 4.59, 8.48], [0.03, 5.44, 8.06], [3.0, 4.13, 5.24], [7.73, 1.57, 0.96], [5.85, 3.21, 2.01], [2.22, 5.27, 0.29], [2.78, 7.95, 8.91], [8.29, 4.71, 7.93], [3.93, 1.45, 1.57], [1.51, 7.54, 6.39], [3.19, 6.76, 6.44], [0.97, 2.73, 6.97], [6.96, 0.49, 9.55], [3.92, 1.6, 9.58], [4.8, 3.04, 0.53], [6.69, 0.36, 1.64], [7.99, 8.85, 5.57], [4.63, 4.31, 1.65], [5.64, 1.61, 2.38], [6.78, 2.39, 7.36], [0.14, 7.01, 8.94], [5.78, 4.7, 2.91], [7.39, 4.09, 2.57], [1.82, 3.28, 4.51], [4.04, 7.33, 7.9], [1.73, 6.98, 0.03], [5.44, 2.23, 8.87], [1.29, 4.23, 9.07], [5.67, 9.25, 0.48], [3.35, 6.31, 9.15]], "H": [[9.12, 6.25, 2.79], [6.24, 6.43, 4.55], [3.12, 9.38, 6.89], [6.89, 1.38, 5.2], [6.02, 7.28, 8.84], [4.17, 6.38, 0.25], [0.73, 9.36, 8.12], [4.78, 6.83, 1.95], [9.37, 8.57, 1.91], [6.89, 1.25, 7.02], [7.33, 9.4, 2.37], [5.09, 7.86, 7.84], [7.98, 8.01, 1.1], [1.22, 9.64, 0.91], [2.96, 1.69, 2.23], [5.77, 2.03, 3.56], [7.17, 6.15, 6.12], [3.85, 6.71, 5.45], [5.36, 4.91, 3.98], [1.57, 1.57, 9.36], [3.94, 4.38, 4.57], [5.88, 3.53, 5.1], [3.71, 7.9, 4.97], [7.2, 6.92, 2.7], [5.73, 8.09, 0.47], [4.99, 0.03, 7.81], [8.83, 7.42, 6.8], [7.02, 8.82, 6.27]], "N": [[4.09, 1.13, 5.19], [2.25, 1.98, 7.26], [3.6, 8.56, 4.17], [2.46, 6.03, 3.29], [7.99, 9.45, 8.72], [0.4, 5.45, 4.99], [0.39, 2.38, 1.14], [1.59, 3.79, 3.13], [9.59, 0.75, 3.09], [1.75, 0.21, 5.03], [9.61, 2.14, 8.0], [9.0, 0.16, 5.91], [8.6, 3.64, 3.38], [9.53, 5.13, 1.27], [8.06, 7.86, 4.51], [6.87, 6.76, 9.05], [0.63, 2.67, 5.28], [0.8, 8.14, 3.79]], "Si": [[8.22, 7.87, 9.42], [0.14, 3.73, 2.18], [5.68, 0.83, 4.58], [2.45, 7.68, 3.07], [0.3, 1.03, 4.75], [3.59, 2.47, 6.23], [9.04, 0.5, 7.65], [9.04, 3.87, 5.02], [2.84, 4.76, 2.1], [2.38, 8.72, 1.01], [9.37, 6.84, 4.07], [5.34, 8.66, 3.44]]}}, "density": {"method": "It's an input.", "g_per_cm3": 2.35}, "pressure": {"method": "The static pressure at that density, in r²SCAN+rVV10 by our DFT code.", "known_error": "It was within 1.5 GPa of VASP's in 19 films. It depends on the quench, and isn't a prediction of a deposited film's stress.", "gpa": 6.7}, "thermal_conductivity": {"method": "Calculated by the harmonic theory of Allen and Feldman, in r²SCAN+rVV10 without spin, by our plane-wave PAW DFT code. That relaxed the cell's atoms again at its volume, to 0.003 eV/Å, and found its force constants by perturbation theory, at 500 eV and the k-point (¼, ¼, ¼). They were interpolated to 4×4×4 wavevectors, with the long-ranged forces of the Born charges. A mode's diffusivity sums its couplings to the others by the heat flux, and we gave that sum's delta function a Gaussian's standard deviation of 2 meV, which is four spacings of the lower half of the modes. The modes have Bose–Einstein statistics, and the structure is frozen at every temperature. Anharmonicity, the long free paths of sound waves, any electrons' heat and a film's interfaces are left out.", "known_error": "It failed its check, and can read far too low. For 17 films of silicon nitride, silicon and carbon at room temperature, it gave a median 0.7 of the measured value, and 0.4 to 1.0 for eight in ten. It told them apart no better than one constant does. Hydrogenated silicon came out at a third of the measured value, and a bulk diamond-like carbon at under a tenth. Three carbon films read 0.8 to 1.5 at room temperature, and 0.4 to 0.9 at 100 K.", "cautions": ["Some of these results are doubtful; see the notes after them."], "at_300_k_w_per_m_k": 1.09, "along_x_y_and_z_at_300_k_w_per_m_k": [1.1, 0.997, 1.17], "by_temperature_w_per_m_k": {"100 K": 0.395, "150 K": 0.627, "200 K": 0.817, "250 K": 0.968, "300 K": 1.09, "400 K": 1.25, "500 K": 1.36, "600 K": 1.42}, "notes_on_the_results": {"cautions": ["In this cell, halving or doubling the Gaussian changes the value at 100 K by 24%."]}}, "dielectric_response": {"method": "Perturbation theory in r²SCAN+rVV10 by our DFT code, on a shifted 2×2×2 mesh, with the ions' part from the harmonic modes at Γ. One soft mode can dominate that part in a cell.", "known_error": "These weren't checked against measurements, and defect levels in a quenched cell's gap can inflate them. In 16 cells the electronic constant was a median 7% above that of a method in VASP, and the static one 11%.", "electronic_dielectric_constant": 8.39, "static_dielectric_constant": 11.7, "mean_born_charges_e": {"B": 0.3, "H": -0.25, "N": -2.65, "Si": 2.94}}, "run_times": ["r²SCAN+rVV10 relaxation, perturbation theory with a field and Allen–Feldman sums in our DFT code (122 atoms): 575 s on 16 vCPUs (AMD EPYC)."]}